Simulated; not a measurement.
{"title": "Selective deposition: binding and first reactions of EtOH [ethanol] on hydroxylated monoclinic ZrO₂(-111), with 4.5 bridging OH per nm²", "notation": "A star marks what is bound to the surface.", "series": [{"series": "Selective deposition: EtOH [ethanol] on each surface", "what_changes": "the surface"}, {"series": "Selective deposition: each inhibitor on hydroxylated monoclinic ZrO₂(-111), with 4.5 bridging OH per nm²", "what_changes": "the inhibitor"}], "method": {"slab": "The slab was cut from the bulk crystal, with 3 trilayers, of which the lowest is held. Water was split on it, at places that were sought with the learned potential PET-MAD and ranked in r²SCAN+rVV10. Its back has the same ending, which is held too. For this record DFT relaxed all but the 45 held atoms of the slab's 126 (Zr₃₆H₁₂O₇₈), in a periodic cell of 11.97 by 12.18 Å at 114° (1.33 nm²) that is 30 Å high.", "dft": "Plane-wave PAW DFT, with a cutoff of 540 eV (around which the plane waves fade out), the Γ point alone, Gaussian smearing of 0.01 eV and a dipole correction. Each gas is one molecule in a box, at the same cutoff. Structures were converged on r²SCAN+rVV10's own forces, to 0.03 eV/Å unless a doubt says otherwise, by our optimiser, in which a learned potential only chooses the next point. Each energy is then a single point with a search for lower electronic states, magnetic ones included. The values in HSE06-D3(BJ), optB88-vdW, rev-vdW-DF2 and ωB97M-V are such single points on r²SCAN+rVV10's structures, and not those methods' own minima or saddles.", "search_for_poses": "Poses of the whole molecule were proposed by the learned potential PET-MAD-S 1.6.0 and another learned potential, from 240 starts and by brief heating. DFT relaxed 7 of the lowest. The bound state is the lowest that stayed whole, of those and of the reactions' own starts, and a lower one may exist.", "search_for_reactions": "The sorts of reaction were chosen by rule, from the molecule's groups and the face's sites. Each was searched with the potential PET-MAD (PET-MAD-S 1.6, learned from r²SCAN without spin), with D3(BJ) added, from many docked starts at a few sites of each kind and from the lowest poses, by climbing from half-made bonds and by driving them. A second search with a learned potential proposed further paths. DFT followed the likeliest paths of the likeliest sorts, going by their tops and by how firmly their products are held. A product is its own path's, and a lower one may lie at another site. A saddle has a negative curvature in DFT, and was followed down on both sides. No barrier was searched for between the gas, the bound state and a path's own start. A lower path, or another reaction altogether, may exist.", "warnings": "The optimiser's points go through the program's interface for dynamics, which can warn of a trajectory's energy whenever the search jumps to an unrelated structure. A real change of electronic state at a given structure shows against its single point, and is then listed as a doubt.", "states": "All of these are r²SCAN+rVV10's, unless a key names another method. An atom's number is its place in the cell, and a bonded neighbour is any atom within about 1.3 times the sum of the covalent radii, which at a saddle can be a mere contact. Energies count from the surface before the step, with any arriving gas far away. An imaginary wavenumber is from DFT's curvature along a direction that the optimiser's model gave, so its size is a lower limit. A slab's gap and edges are those of the whole thin slab at its k-points, surface states and underside included, so they aren't the material's own. Where a molecule has no bound empty level, its LUMO is a state of its box. The dipole is the whole cell's, and is positive where its positive end is on top. Positions are those of the molecule and the atoms that hold it, with the vacuum along +z."}, "known_errors": ["This method's transition states missed our check against measurements: r²SCAN+rVV10 put 18 of 19, mostly of small molecules on silicon and metals, lower against the gas than experiments do, and was off by 0.38 eV on average (76% of their mean size, or 3.7 decades in a rate at 250 °C), and rev-vdW-DF2 by 0.30 eV (59%). A second check judged r²SCAN+rVV10's mean errors by pass marks that we fixed beforehand. Its measurements are mostly of small molecules, and its desorptions mostly of weakly bound ones, near 200 K. The 55 free-energy barriers to desorption from metals were 22% off, mostly too high, which passes, but is no better than guessing one value for all (rev-vdW-DF2 was 30% off, mostly too low, and misses). Without Au and Ag r²SCAN+rVV10's error is 32%, which would miss. The 31 on bare oxides and graphite were 18% off, which passes (rev-vdW-DF2 was 29% off, and misses). The 20 prefactors of desorption were 1.5 decades off, mostly too high, which only just passes, but is no better than guessing one value for all. The 16 free-energy barriers to a first reaction on metals were 26% off, mostly too low, which misses (rev-vdW-DF2 was 26% off, mostly too low, and misses). The 14 free-energy barriers to a layer's decomposition on metals were 51% off, mostly too high, which misses, and is no better than guessing one value for all (rev-vdW-DF2 was 50% off, and misses). The worst was four times too high, in a perfect layer that left its fragments no free site, and 3 more layers gave no value. The 10 chances that a precursor reacts at a collision were 4.2 decades off, too high in 8, which misses, and is no better than guessing one value for all (rev-vdW-DF2 was 4.0 decades off, too high in 8, and misses). About half of those references are our estimates from the dose that saturates a face, whereas the calculation is for its best site. The 12 chances that H₂ or CH₄ reacts at a collision with a metal were 1.6 decades off, too high in 12, which passes (rev-vdW-DF2 was 1.0 decades off, too high in 10, and passes). The 43 full layers' densities were 27% off, which misses. On metals the outcome was right for 42 of 43 molecules that react on heating, and 18 of 27 that leave whole, which misses. Another 5 of its slowest cases hadn't ended. No rate was checked for a precursor of Mo, Ru or Hf, on a native oxide, or for any precursor on a layer.", "In r²SCAN+rVV10, 39 bound states moved by 0.02 eV on average (1% of the binding), and by 0.2 eV at most. The tops of 34 fastest reactions moved by 0.11 eV (11% of the barrier): four were lower by 0.1 to 0.5 eV, and three were higher, the worst by 0.8 and 1.2 eV. Once a slower reaction's top fell by 0.5 eV, which made it the fastest. Both searches share their potentials and their rules for sites, so they can miss the same path.", "Outside the rates, energies are electronic ones, extrapolated to no smearing, with no zero-point, thermal or entropy terms and no spin–orbit coupling. They hold for this slab and coverage, and the slab's size wasn't varied for this case.", "The face is one ideal slab, without steps, defects or impurities other than any that its description names, and it carries one such molecule in each cell.", "These are calculated steps on ideal slabs, and no forecast of whether or where a film grows, even where the methods agree. A rule that we built on such steps called 22 of 50 published cases of selective deposition rightly (44%), where always saying “no selectivity” gets 25."], "doubts": ["Some of these results are doubtful; see the notes after them."], "binding": {"value": {"quantity": "adsorption energy, which is negative where it binds. With its sign turned it's the barrier to desorption, if none lies in the way of adsorption", "eV": {"r²SCAN+rVV10": -1.38, "HSE06-D3(BJ)": -1.44, "optB88-vdW": -1.33, "rev-vdW-DF2": -1.24, "ωB97M-V": -1.35}, "agreement": "The slab's 5 methods with dispersion agree on the sign, and span 0.20 eV, or 14% of r²SCAN+rVV10's value."}, "relaxed_poses_above_the_lowest_in_r²SCAN+rVV10_eV": "0.00, 0.00, 0.00, 0.01, 0.03, 0.18, 0.47. These are the relaxations' own energies, before any search for a lower magnetic state.", "held_by": "1 bond between its O and the face's Zr and 1 hydrogen bond between its H and the face's O", "shortest_distances_Å": {"its O to the face's Zr": 2.24, "its H to the face's O": 1.48}, "its_most_stretched_bond": "O–H, by 9%", "states": {"the surface alone": {"bonded_neighbours_Å": {"Zr98": "O109 2.08, O94 2.15, O88 2.16, O118 2.19, O108 2.20, O85 2.21, O76 2.27", "O118": "H126 0.96, Zr98 2.19, Zr105 2.36"}, "bader_charges_e": {"Zr98": 2.67, "O118": -1.26}, "gap_eV": {"r²SCAN+rVV10": 4.43, "HSE06-D3(BJ)": 5.56}, "band_edges_from_the_vacuum_eV": {"r²SCAN+rVV10": {"highest_filled": -6.52, "lowest_empty": -2.09}, "HSE06-D3(BJ)": {"highest_filled": -7.22, "lowest_empty": -1.67}}, "dipole_e_Å": 0.0}, "the free molecule": {"bonded_neighbours_Å": {"O129": "H135 0.96, C128 1.43", "H135": "O129 0.96"}, "bader_charges_e": {"O129": -1.11, "H135": 0.56}, "homo_lumo_gap_eV": {"r²SCAN+rVV10": 6.35, "HSE06-D3(BJ)": 6.97}}, "the bound molecule": {"bonded_neighbours_Å": {"Zr98": "O109 2.08, O88 2.12, O108 2.15, O94 2.16, O85 2.19, O129 2.24, O76 2.24", "O118": "H126 0.96, Zr105 2.13", "O129": "H135 1.05, C128 1.44, Zr98 2.24", "H135": "O129 1.05"}, "bader_charges_e": {"Zr98": 2.67, "O118": -1.24, "O129": -1.23, "H135": 0.65, "sum over the atoms from the gas": 0.0}, "gap_eV": {"r²SCAN+rVV10": 4.43, "HSE06-D3(BJ)": 5.55}, "dipole_e_Å": 0.16}}, "vibrations": {"method": "r²SCAN+rVV10, harmonic, with imaginary wavenumbers written as negative", "moving_atoms": "C2H7O2", "zero_point_energy_less_the_reactants_eV": 0.02, "wavenumbers_per_cm": [3803, 3107, 3105, 3045, 3025, 3003, 2246, 1583, 1515, 1492, 1477, 1401, 1380, 1301, 1172, 1112, 1087, 1056, 896, 823, 766, 545, 513, 422, 353, 265, 214, 196, 189, 150, 97, 71, 43]}, "positions_Å": "O76 7.97 9.41 12.10; O85 9.63 11.05 13.51; O88 8.75 7.45 13.66; O94 7.26 11.27 14.38; Zr98 8.39 9.43 14.30; Zr105 11.39 11.02 14.82; O108 10.41 8.96 14.89; O109 6.45 8.85 14.72; O118 10.75 10.80 16.83; H126 10.57 11.68 17.19; C127 7.81 10.11 18.80; C128 7.51 10.37 17.34; O129 8.49 9.73 16.51; H130 8.79 10.50 19.08; H131 7.80 9.04 19.02; H132 7.06 10.59 19.43; H133 6.55 9.94 17.06; H134 7.49 11.44 17.12; H135 9.44 10.11 16.74"}, "reactions": [{"sort": "condensation of its O–H with the face's O–H group", "equation": "OH* + EtOH → OEt* + H₂O", "reacting_bonds": {"where_the_path's_search_began": "in place of an OH bonded to two Zr, with the molecule's hydrogen going straight to the OH", "bonds_to_form": ["H135–O118", "Zr98–O129"], "bonds_to_break": ["O129–H135"], "bonds_free_to_break_or_stay": ["Zr98–O118", "Zr105–O118"]}, "outcome": "No barrier was found along this path. DFT followed it downhill to the reacted state. It starts 0.34 eV below the reactants apart, with the gas's nearest atom 2.5 Å from one of the surface's. That took a rough scan of the bonds' lengths out of a shallow minimum, which rose by no more than 0.01 eV.", "values": [{"quantity": "reaction energy with all the products on the surface, from the reactants apart", "eV": {"r²SCAN+rVV10": -1.43, "HSE06-D3(BJ)": -1.46, "optB88-vdW": -1.39, "rev-vdW-DF2": -1.28, "ωB97M-V": -1.38}, "agreement": "The slab's 5 methods with dispersion agree on the sign, and span 0.18 eV, or 13% of r²SCAN+rVV10's value."}, {"quantity": "reaction energy with the by-product in the gas, from the reactants apart", "eV": {"HSE06-D3(BJ)": -0.19, "optB88-vdW": -0.17, "rev-vdW-DF2": -0.11, "ωB97M-V": -0.09}}, {"quantity": "desorption energy of the by-product, which includes the surface's relaxation afterwards, with no barrier searched for", "eV": {"r²SCAN+rVV10": 1.33, "HSE06-D3(BJ)": 1.27, "optB88-vdW": 1.22, "rev-vdW-DF2": 1.18, "ωB97M-V": 1.3}, "agreement": "The slab's 5 methods with dispersion agree on the sign, and span 0.15 eV, or 11% of r²SCAN+rVV10's value."}], "states": [{"state": "the path's start", "is": "no minimum, but the point from which DFT's free relaxation began, as the potential's search placed it", "energy_eV": -0.34, "lengths_Å": {"H135–O118": 2.47, "Zr98–O129": 4.16, "O129–H135": 0.96, "Zr98–O118": 2.22, "Zr105–O118": 2.37}}, {"state": "the path's end", "is": "a minimum", "energy_eV": -1.43, "lengths_Å": {"H135–O118": 1.03, "Zr98–O129": 2.09, "O129–H135": 1.53, "Zr98–O118": 3.72, "Zr105–O118": 2.29}, "bonded_neighbours_Å": {"Zr98": "O109 2.09, O129 2.09, O88 2.13, O94 2.16, O108 2.20, O85 2.21, O76 2.32", "Zr105": "O84 2.04, O110 2.16, O85 2.17, O108 2.21, O115 2.21, O112 2.23, O118 2.29", "O118": "H126 0.97, H135 1.03, Zr105 2.29", "O129": "C128 1.41, Zr98 2.09", "H135": "O118 1.03"}, "bader_charges_e": {"Zr98": 2.67, "Zr105": 2.71, "O118": -1.24, "O129": -1.23, "H135": 0.65}, "gap_eV": {"r²SCAN+rVV10": 4.39, "HSE06-D3(BJ)": 5.5}, "dipole_e_Å": 0.09}, {"state": "the surface after the step", "is": "a minimum", "lengths_Å": {"Zr98–O129": 2.0}, "bonded_neighbours_Å": {"Zr98": "O129 2.00, O109 2.10, O88 2.15, O94 2.16, O85 2.20, O108 2.25, O76 2.37", "Zr105": "O84 1.98, O108 2.13, O85 2.15, O112 2.20, O110 2.20, O115 2.21", "O129": "C128 1.40, Zr98 2.00"}, "bader_charges_e": {"Zr98": 2.66, "Zr105": 2.67, "O129": -1.22}, "gap_eV": {"r²SCAN+rVV10": 4.1, "HSE06-D3(BJ)": 5.21}, "band_edges_from_the_vacuum_eV": {"r²SCAN+rVV10": {"highest_filled": -6.2, "lowest_empty": -2.09}, "HSE06-D3(BJ)": {"highest_filled": -6.91, "lowest_empty": -1.7}}, "dipole_e_Å": 0.01}, {"state": "the leaving gas", "is": "a molecule of H₂O", "lengths_Å": {"H135–O118": 0.96}, "bonded_neighbours_Å": {"O118": "H135 0.96, H126 0.96", "H135": "O118 0.96"}, "bader_charges_e": {"O118": -1.14, "H135": 0.57}, "homo_lumo_gap_eV": {"r²SCAN+rVV10": 7.22, "HSE06-D3(BJ)": 7.97}}], "positions_Å": {"the surface after the step": "O76 -4.00 9.40 12.06; O84 0.50 10.29 13.15; O85 -2.33 11.04 13.47; O88 -3.17 7.49 13.71; O94 -4.74 11.30 14.23; Zr98 -3.59 9.48 14.39; Zr105 -0.56 10.96 14.68; O108 -1.45 9.04 14.92; O109 -5.57 8.86 14.66; O110 0.89 12.61 14.85; O112 -1.65 12.81 15.14; O115 1.11 9.98 15.74; C127 -5.14 9.31 18.07; C128 -4.50 10.41 17.24; O129 -3.55 9.89 16.35; H130 -4.37 8.74 18.59; H131 -5.71 8.63 17.43; H132 -5.82 9.73 18.81; H133 -5.28 10.98 16.70; H134 -4.01 11.14 17.90"}}, {"sort": "scission of its O–H bond", "equation": "EtOH → OEt* + H*, by O–H scission", "reacting_bonds": {"where_the_path's_search_began": "with the molecule's H brought to an O atom bonded to three Zr, and its O to a Zr atom bonded to six O, across the bond between those", "bonds_to_form": ["H135–O107", "O129–Zr100"], "bonds_to_break": ["O129–H135"], "bonds_free_to_break_or_stay": ["O107–Zr100"]}, "outcome": "One saddle was found on the path.", "doubts": ["Some of these results are doubtful; see the notes after them."], "values": [{"quantity": "barrier, from the bound molecule to the highest saddle", "eV": {"r²SCAN+rVV10": 0.52, "HSE06-D3(BJ)": 0.47, "optB88-vdW": 0.51, "rev-vdW-DF2": 0.5, "ωB97M-V": 0.58}, "agreement": "The slab's 5 methods with dispersion span 0.11 eV, or 21% of r²SCAN+rVV10's value."}, {"quantity": "energy of the highest saddle, from the reactants apart", "eV": {"r²SCAN+rVV10": -0.85, "HSE06-D3(BJ)": -0.97, "optB88-vdW": -0.82, "rev-vdW-DF2": -0.74, "ωB97M-V": -0.77}, "agreement": "The slab's 5 methods with dispersion agree on the sign, and span 0.23 eV, or 27% of r²SCAN+rVV10's value."}, {"quantity": "reaction energy with all the products on the surface, from the reactants apart", "eV": {"r²SCAN+rVV10": -1.0, "HSE06-D3(BJ)": -1.17, "optB88-vdW": -0.95, "rev-vdW-DF2": -0.86, "ωB97M-V": -0.97}, "agreement": "The slab's 5 methods with dispersion agree on the sign, and span 0.31 eV, or 31% of r²SCAN+rVV10's value."}], "states": [{"state": "the saddle", "is": "a saddle", "energy_eV": -0.85, "lengths_Å": {"H135–O107": 1.31, "O129–Zr100": 2.19, "O129–H135": 1.12, "O107–Zr100": 2.94}, "angles_deg": {"O129–H135–O107": 158, "Zr100–O107–H135": 57, "H135–O129–Zr100": 92, "O107–Zr100–O129": 53}, "imaginary_wavenumber_per_cm": 240, "bonded_neighbours_Å": {"Zr100": "O79 2.05, O109 2.06, O94 2.07, O113 2.07, O129 2.19, O89 2.26", "O107": "Zr103 2.03, Zr97 2.18", "O129": "H135 1.12, C128 1.43, Zr100 2.19", "H135": "O129 1.12"}, "bader_charges_e": {"Zr100": 2.67, "O107": -1.33, "O129": -1.24, "H135": 0.64, "sum over the atoms from the gas": -0.02}, "gap_eV": {"r²SCAN+rVV10": 4.42, "HSE06-D3(BJ)": 5.53}, "dipole_e_Å": 0.07, "other_bonds_since_the_reactants": "Zr103–O119 parted"}, {"state": "the path's end", "is": "a minimum", "energy_eV": -1.0, "lengths_Å": {"H135–O107": 1.0, "O129–Zr100": 2.05, "O129–H135": 1.58, "O107–Zr100": 3.03}, "bonded_neighbours_Å": {"Zr100": "O129 2.05, O109 2.07, O113 2.07, O94 2.08, O79 2.12, O89 2.27", "O107": "H135 1.00, Zr103 2.08, Zr97 2.24", "O129": "C128 1.41, Zr100 2.05", "H135": "O107 1.00"}, "bader_charges_e": {"Zr100": 2.67, "O107": -1.35, "O129": -1.24, "H135": 0.64, "sum over the atoms from the gas": -0.03}, "gap_eV": {"r²SCAN+rVV10": 4.39, "HSE06-D3(BJ)": 5.53}, "dipole_e_Å": -0.01, "other_bonds_since_the_reactants": "Zr103–O119 parted"}], "notes_on_the_results": {"doubts": ["Another proposed path, which might be lower, came to nothing in DFT. The path has a hump, at which no saddle was found."]}}], "rates": {"about": "Rates are by transition-state theory, from each named method's energies on r²SCAN+rVV10's structures, with a value for each temperature. The spread is the range of the methods' logarithms. rev-vdW-DF2 and optB88-vdW are close kin, so their agreement shows little. Gases are ideal, with their translation, rigid rotation, symmetry number and spin. Calculated vibrations are r²SCAN+rVV10's harmonic ones, of the whole molecule and of the surface's light atoms that it engages. A small imaginary one counts as real, and any under 50 cm⁻¹ is raised to that. Estimated vibrations come from a rule of ours, which turns a gas's rigid motions into soft vibrations and is fitted to calculated ones, so their prefactors are only typical ones. On 919 calculated states, most of them outside that fit, it misses the free energy's thermal part by 12% on average (about 13-fold in a rate at 280 °C), and by far more with bulky ligands, so it's shifted to match a like calculated state where there is one. Every site is taken to cover 0.2 nm², to match the calculated one, to ignore its neighbours and to trap each molecule that strikes it while it's empty. Desorption follows from that by detailed balance. “At once” marks a constant over kT/h, about 10¹³ s⁻¹, where this theory fails and no spread is given. A reaction's rate is how fast an unreacted site is converted for good, if that were its only reaction. A product can fall back until its by-product leaves, or until a further step uses it up, which is assumed to take a second. Only the time that a site spends unreacted is counted, so a rate can exceed that step's. A reaction with no barrier, whose product lies below the bound molecule, is taken straight from the gas, with no wait as that molecule, so its rate is an upper limit. The rate includes the wait for a molecule, so it can't exceed the collisions, and methods that all reach that limit may still differ on the barrier. Tunnelling, other conformers and a weakly bound molecule's free gliding are left out, so the spread isn't the whole error. These are single steps on an ideal face, and not rates of growth.", "celsius": [150, 250, 350, 450], "gas_pressure_Pa": 10, "log10_collisions_with_a_site_per_second": [4.6, 4.5, 4.5, 4.5], "the_whole_molecule": {"vibrations": "calculated", "entropy_of_adsorption_J_per_mol_K_at_250_C_and_1_bar": -170, "desorption": {"log10_prefactor_per_second_at_250_C": 17.2, "arrhenius_activation_energy_eV_at_250_C": {"r²SCAN+rVV10": 1.31, "rev-vdW-DF2": 1.17, "optB88-vdW": 1.26, "HSE06-D3(BJ)": 1.37, "ωB97M-V": 1.28}, "log10_rate_constant_per_second": {"r²SCAN+rVV10": [1.5, 4.5, 6.5, 8.0], "rev-vdW-DF2": [3.2, 5.9, 7.7, 9.0], "optB88-vdW": [2.1, 5.0, 6.9, 8.3], "HSE06-D3(BJ)": [0.8, 4.0, 6.1, 7.6], "ωB97M-V": [1.9, 4.8, 6.8, 8.2], "spread": [2.4, 1.9, 1.6, 1.4]}}, "log10_share_of_sites_taken_if_it_did_not_react": {"r²SCAN+rVV10": [0.0, -0.3, -2.0, -3.5], "rev-vdW-DF2": [0.0, -1.4, -3.2, -4.5], "optB88-vdW": [0.0, -0.6, -2.4, -3.9], "HSE06-D3(BJ)": [0.0, -0.1, -1.6, -3.1], "ωB97M-V": [0.0, -0.5, -2.3, -3.7], "spread": [0.0, 1.3, 1.6, 1.4]}}, "reactions": [{"equation": "OH* + EtOH → OEt* + H₂O", "note": "No barrier was found on the path to its product, so its rate is an upper limit.", "vibrations": "calculated", "desorption_of_its_by_product": {"log10_prefactor_per_second_at_250_C": 16.9, "arrhenius_activation_energy_eV_at_250_C": {"r²SCAN+rVV10": 1.24, "rev-vdW-DF2": 1.09, "optB88-vdW": 1.13, "HSE06-D3(BJ)": 1.18, "ωB97M-V": 1.21}, "log10_rate_constant_per_second": {"r²SCAN+rVV10": [2.1, 4.9, 6.9, 8.2], "rev-vdW-DF2": [3.9, 6.4, 8.1, 9.3], "optB88-vdW": [3.5, 6.1, 7.8, 9.0], "HSE06-D3(BJ)": [2.8, 5.5, 7.4, 8.7], "ωB97M-V": [2.5, 5.3, 7.1, 8.5], "spread": [1.8, 1.5, 1.2, 1.1]}}, "log10_chance_that_a_colliding_molecule_reacts_before_it_leaves": {"r²SCAN+rVV10": [0.0], "rev-vdW-DF2": [0.0], "optB88-vdW": [0.0, 0.0, 0.0, 0.0], "HSE06-D3(BJ)": [0.0, 0.0, 0.0, 0.0], "ωB97M-V": [0.0]}, "log10_rate_per_site_per_second_if_it_were_the_only_reaction": {"r²SCAN+rVV10": [4.5, 4.5, 4.4, 4.3], "rev-vdW-DF2": [4.5, 4.5, 4.4, 4.4], "optB88-vdW": [4.6, 4.5, 4.5, 4.4], "HSE06-D3(BJ)": [4.6, 4.5, 4.5, 4.4], "ωB97M-V": [4.5, 4.5, 4.4, 4.3], "spread": [0.0]}}, {"equation": "EtOH → OEt* + H*, by O–H scission", "note": "By r²SCAN+rVV10 at 150 °C its product mostly falls back, so its rate rests on the assumed further step, and would be higher if that is quicker.", "vibrations": "calculated and estimated", "over_its_transition_state_from_the_bound_molecule": {"log10_prefactor_per_second_at_250_C": 13.9, "log10_rate_constant_per_second": {"r²SCAN+rVV10": [7.1, 8.4, 9.3, 9.9], "rev-vdW-DF2": [7.4, 8.6, 9.5, 10.1], "optB88-vdW": [7.3, 8.6, 9.4, 10.1], "HSE06-D3(BJ)": [7.8, 9.0, 9.8, 10.3], "ωB97M-V": [6.5, 7.9, 8.8, 9.6], "spread": [1.3, 1.1, 1.0, 0.7]}}, "log10_rate_per_site_per_second_if_it_were_the_only_reaction": {"r²SCAN+rVV10": [-4.5, -3.9, -5.0, -6.0], "rev-vdW-DF2": [-4.6, -5.0, -6.2, -7.0], "optB88-vdW": [-4.7, -4.3, -5.4, -6.4], "HSE06-D3(BJ)": [-3.3, -2.7, -3.7, -4.8], "ωB97M-V": [-4.6, -4.1, -5.3, -6.2], "spread": [1.4, 2.3, 2.5, 2.2]}}]}, "notes_on_the_results": {"doubts": ["Every OH bridges two Zr, whereas half of those on the like face of HfO₂ are terminal, so the two differ in their sites as well as their cation.", "The face has rearranged under the bound molecule, in that 1 of its Zr–O bonds parted. The binding includes that, and no barrier to it was searched for."]}, "run_times": ["placing of the adsorbate's starts, by geometry alone: 3 s on 4 vCPUs (AMD EPYC).", "relaxations with a learned potential, and not DFT, 2 runs (135 atoms): 2 to 32 s each on one shared H100.", "anneals by molecular dynamics, and relaxations with a learned potential, and not DFT, 3 runs (132 to 135 atoms): 15 to 64 s each on one shared H100.", "search for poses with the learned potential PET-MAD-S 1.6.0 and D3 (135 atoms): 1,635 s on 16 vCPUs (AMD EPYC).", "r²SCAN+rVV10 relaxation, with the learned potential PET-MAD choosing the steps, 13 runs (126 to 135 atoms): 40 to 95 s each on 16 vCPUs (AMD EPYC, Intel Xeon).", "r²SCAN+rVV10 single point, with a search for lower electronic states, 12 runs (126 to 135 atoms): 95 to 312 s each on 16 vCPUs (AMD EPYC, Intel Xeon).", "r²SCAN+rVV10 relaxation of a molecule in the DFT code, with the learned potential PET-MAD choosing the steps, 2 runs (3 to 9 atoms): 25 to 37 s each on 8 vCPUs (AMD EPYC, Intel Xeon).", "r²SCAN+rVV10 single point of a molecule in the DFT code, with a search for lower electronic states, 2 runs (3 to 9 atoms): 14 to 20 s each on 8 vCPUs (AMD EPYC).", "search for the step's paths with the learned potential PET-MAD and D3(BJ), 2 runs (135 atoms): 4,313 to 5,728 s each on 16 vCPUs (Intel Xeon).", "first guesses at the step's saddles with the learned potential PET-MAD and D3(BJ), 2 runs (135 atoms): 278 to 452 s each on 16 vCPUs (AMD EPYC).", "searches for saddles and their ends with a learned potential, and not DFT, 6 runs (135 atoms): 23 to 158 s each on one shared H100.", "turning groups about their bonds, with no energies, 2 runs: 2 s each on 4 vCPUs (Intel Xeon).", "checks of the proposed structures with the learned potential PET-MAD and D3(BJ), 2 runs (135 atoms): 382 to 433 s each on 8 vCPUs (Intel Xeon).", "r²SCAN+rVV10 search for saddles and their ends in the DFT code, with the learned potential PET-MAD choosing the steps, 2 runs (135 atoms): 162 to 3,820 s each on 32 vCPUs (AMD EPYC).", "rev-vdW-DF2 single point of a molecule in the DFT code, with a search for lower electronic states, 2 runs (3 to 9 atoms): 15 to 38 s each on 8 vCPUs (AMD EPYC, Intel Xeon).", "optB88-vdW single point of a molecule in the DFT code, with a search for lower electronic states, 2 runs (3 to 9 atoms): 16 to 38 s each on 8 vCPUs (AMD EPYC, Intel Xeon).", "HSE06-D3(BJ) single point of a molecule in the DFT code, with a search for lower electronic states, 2 runs (3 to 9 atoms): 18 to 40 s each on 8 vCPUs (AMD EPYC, Intel Xeon).", "ωB97M-V single point of a molecule in the DFT code, with a search for lower electronic states, 2 runs (3 to 9 atoms): 54 to 103 s each on 8 vCPUs (AMD EPYC, Intel Xeon).", "rev-vdW-DF2 single point, with a search for lower electronic states, 2 runs (126 to 135 atoms): 44 to 57 s each on 16 vCPUs (AMD EPYC).", "optB88-vdW single point, with a search for lower electronic states, 2 runs (126 to 135 atoms): 58 to 121 s each on 16 vCPUs (AMD EPYC, Intel Xeon).", "HSE06-D3(BJ) single point, with a search for lower electronic states (126 atoms): 18 s on one H200.", "ωB97M-V single point, with a search for lower electronic states (126 atoms): 49 s on one H200.", "rev-vdW-DF2 single points on 3 structures in the DFT code, with a search for lower electronic states (135 atoms): 152 s on 16 vCPUs (AMD EPYC).", "optB88-vdW single points on 3 structures in the DFT code, with a search for lower electronic states (135 atoms): 185 s on 16 vCPUs (AMD EPYC).", "HSE06-D3(BJ) single points on 3 structures in the DFT code, with a search for lower electronic states (135 atoms): 1,759 s on 16 vCPUs (Intel Xeon).", "ωB97M-V single points on 3 structures in the DFT code, with a search for lower electronic states (135 atoms): 12,617 s on 16 vCPUs (Intel Xeon).", "rev-vdW-DF2 single points on 2 structures in the DFT code, with a search for lower electronic states (135 atoms): 219 s on 16 vCPUs (Intel Xeon).", "optB88-vdW single points on 2 structures in the DFT code, with a search for lower electronic states (135 atoms): 269 s on 16 vCPUs (Intel Xeon).", "HSE06-D3(BJ) single points on 2 structures in the DFT code, with a search for lower electronic states (135 atoms): 40 s on one H100.", "ωB97M-V single points on 2 structures in the DFT code, with a search for lower electronic states (135 atoms): 117 s on one H100.", "r²SCAN+rVV10 force constants by finite differences in the DFT code, 6 runs (126 to 135 atoms): 144 to 1,274 s each on 16 vCPUs (AMD EPYC, Intel Xeon).", "r²SCAN+rVV10 force constants by finite differences in the DFT code, 2 runs (3 to 9 atoms): 171 to 192 s each on 8 vCPUs (AMD EPYC, Intel Xeon).", "HSE06-D3(BJ) single point, with a search for lower electronic states (135 atoms): 439 s on 16 vCPUs (AMD EPYC).", "ωB97M-V single point, with a search for lower electronic states (135 atoms): 1,481 s on 16 vCPUs (AMD EPYC)."]}